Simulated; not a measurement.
{"formula": "Ba3PdSn2O9", "space_group": "P-3m1", "property": "dielectric response", "method": {"name": "r²SCAN perturbation theory, at 0 K", "program": "dft"}, "notes": ["In our tests on crystals that have gaps under 1.5 eV and no Pb or Bi, the electronic permittivity was up to 40% off.", "The indices and the reflectance, at normal incidence, hold well below the gap and above the vibrations, and the polarisability is by Clausius and Mossotti's relation. A single permittivity is a mean over directions, and the single index and the reflectance follow from the mean electronic permittivity. The principal indices are listed lowest first, and the birefringence is their spread.", "Tensors have x along a and y in the plane of a and b, and a Born tensor is that of the atom at its site's listed position, with a row for each direction of the field. An element's sites are numbered in the structure's order.", "The listed frequencies are harmonic, at Γ and transverse, with each degenerate set given once. Stability away from Γ wasn't calculated.", "The values leave out spin–orbit coupling.", "The remaining notes are on the crystal's structure and ground state.", "The gap of an oxide of Zn, Cd, In or tetravalent Sn in r²SCAN is often half the real one."], "caution": "Some of these results are doubtful; see the notes after them.", "values": {"static_permittivity": 20.5, "electronic_permittivity": 6.94, "ionic_permittivity": 13.6, "refractive_index": 2.63, "principal_refractive_indices": [2.633, 2.633, 2.637], "birefringence": 0.003, "reflectance_below_the_gap": 0.202, "electronic_polarisability_Å3_per_formula_unit": 32.7, "static_permittivity_tensor": [[21.3, 0, 0], [0, 21.3, 0], [0, 0, 19.1]], "electronic_permittivity_tensor": [[6.93, 0, 0], [0, 6.93, 0], [0, 0, 6.95]], "born_charges_e": [{"site": "Ba1", "mean": 2.77, "tensor": [[2.53, 0, 0], [0, 2.53, 0], [0, 0, 3.24]]}, {"site": "Ba2", "mean": 2.72, "tensor": [[2.85, 0, 0], [0, 2.85, 0], [0, 0, 2.46]]}, {"site": "Pd", "mean": 3.29, "tensor": [[3.64, 0, 0], [0, 3.64, 0], [0, 0, 2.61]]}, {"site": "Sn", "mean": 5.38, "tensor": [[5.32, 0, 0], [0, 5.32, 0], [0, 0, 5.49]]}, {"site": "O1", "mean": -2.45, "tensor": [[-2.04, 0, 0], [0, -2.57, -0.37], [0, -1.04, -2.74]]}, {"site": "O2", "mean": -2.48, "tensor": [[-3.2, 1.04, -1.46], [1.04, -2.0, 0.84], [-1.11, 0.64, -2.26]]}], "infrared_active_frequencies_cm-1": [109, 112, 138, 139, 154, 218, 226, 229, 273, 275, 316, 352, 457, 590, 609, 755], "permittivity_that_each_adds": [0.02, 0.08, 2.13, 1.1, 0.02, 0.0, 1.66, 5.26, 0.12, 0.45, 0.19, 0.16, 0.87, 0.64, 0.89, 0.01], "other_optical_frequencies_cm-1": [75, 109, 114, 124, 146, 215, 239, 245, 274, 329, 603, 697], "highest_polar_longitudinal_frequency_cm-1": 758}, "structure": {"cell": {"a": 5.794, "c": 7.095}, "sites": [["Ba", "1a", 0, 0, 0], ["Ba", "2d", "1/3", "2/3", 0.3405], ["Pd", "1b", 0, 0, 0.5], ["Sn", "2d", "1/3", "2/3", 0.8332], ["O", "3e", 0.5, 0, 0], ["O", "6i", 0.1651, 0.8349, 0.6661]], "relaxed_in": "r²SCAN", "starting_structure": "a calculated one from the Alexandria database"}, "ground_state": {"method": "r²SCAN", "program": "dft", "energy_above_hull_meV_per_atom": 57, "magnetic_order": "none"}, "notes_on_the_results": {"notes": ["The k-mesh may be coarse for the vibrations. It wasn't refined further, since a small error in their forces would change the static permittivity by under 4%.", "The least direct gap is only 0.63 eV in r²SCAN, whose gaps are usually too narrow, so the electronic permittivity and the figures that grow with it may be too large. In our tests r²SCAN's ε∞ was 7% above measurement in GaAs, but 29% in Cu₂O, whose band edge has d states.", "Of the 13.6 that the ions add to the mean permittivity, 5.26 comes from the vibration at 229 cm⁻¹ (kinetic energy 69% O and 30% Sn), 2.13 from that at 138 cm⁻¹ (57% Ba, 19% Sn, 13% Pd and 12% O) and 1.66 from that at 226 cm⁻¹ (46% O, 41% Sn and 10% Pd). The polar vibrations' mean frequency, weighted by what each adds and taken over inverse squares, is 205 cm⁻¹.", "The lowest optical vibration's kinetic energy is 100% O, and the highest one's 98% O.", "The structure's symmetry forbids piezoelectricity."], "on_the_method": {"known_error": "In our tests against measurements, in r²SCAN, electronic permittivities over 5, in transition metals' compounds, were typically 16% too high (12 crystals), and static ones from 20 to 40 were 16% off (20, mostly measured at room temperature)."}}, "run_times": {"this_property": ["r²SCAN DFPT Γ-point phonons, permittivity and Born charges with their ground state (15 atoms, 243 k-points, further k-points of its own for the field's response): 58 s on 16 vCPUs (AMD EPYC)."]}}